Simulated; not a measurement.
{"formula": "Pd4InGe", "space_group": "Pnma", "property": "orbital make-up of the electronic states", "method": {"name": "r²SCAN, with Löwdin's projections of the states", "program": "our DFT code", "known_error": "In our tests on 61 crystals, our DFT code and VASP agreed within 0.05 eV on a centre and 1 point on a share nine times in ten, but another choice of orbitals often changes a share by 10 to 60% of itself, and typically moves a centre by 0.1 eV, or by 0.3 for an early metal's d and 0.7 for a metal's p."}, "notes": ["Our DFT code projects the states on free atoms' orbitals, made orthogonal by Löwdin's method, and our own script averages over energy, so counts and shares are approximate.", "A shell's centre is the mean energy of the middle 80% of its filled states, over all its element's atoms, and its marks are the means around their 10% and 90% points. Its count includes its share of the bonds, so a formally empty shell has one too.", "Energies are from the Fermi level, and states are counted down to −12 eV, or −17 for In 5s, In 5p, Ge 4s and Ge 4p. A shell may have gaps between its marks, so its centre is a mean and needn't be a level. Weight in a distant band can pull a mark far out, and the centre too.", "Densities of states are of both spins, and are converged to about 5%, except beside narrow peaks and in dips. Those at the Fermi level are averaged over about 0.1 eV, so beside a steep edge they take in its tail.", "The rest of the states lies in shells that aren't named, such as most elements' outer s, or in no orbital, as between the atoms. Most metals' empty p shells aren't projected on, so their neighbours' counts and shares take in part of that weight.", "These states are calculated without spin–orbit coupling, which would split In 5p."], "values": {"filled_shells": {"Pd 4d": {"electrons_per_atom": 9.3, "centre_eV": -2.91, "lower_mark_eV": -4.8, "upper_mark_eV": -1.4}, "In 5s": {"electrons_per_atom": 1.1, "centre_eV": -6.12, "lower_mark_eV": -7.8, "upper_mark_eV": -1.6}, "In 5p": {"electrons_per_atom": 2.0, "centre_eV": -3.24, "lower_mark_eV": -6.1, "upper_mark_eV": -0.5}, "Ge 4s": {"electrons_per_atom": 1.4, "centre_eV": -9.41, "lower_mark_eV": -10.8, "upper_mark_eV": -2.3}, "Ge 4p": {"electrons_per_atom": 2.7, "centre_eV": -4.29, "lower_mark_eV": -6.0, "upper_mark_eV": -0.8}}, "states_at_the_fermi_level_per_eV_per_atom": 0.35, "mean_states_per_eV_per_atom_in_ranges_from_the_fermi_level": {"−1.5 to 0 eV": 0.61, "−0.3 to 0 eV": 0.38, "0 to 0.3 eV": 0.31, "0 to 1.5 eV": 0.22}, "shares_at_the_fermi_level_percent": {"Pd 4d": 44, "Ge 4p": 19, "In 5p": 17, "In 5s": 5, "Ge 4s": 5, "the rest": 11}, "states_at_the_fermi_level_per_eV_per_atom_of_its_element": {"Pd 4d": 0.23, "In 5s": 0.1, "In 5p": 0.36, "Ge 4s": 0.096, "Ge 4p": 0.41}}, "structure": {"cell": {"a": 6.984, "b": 3.379, "c": 16.333}, "sites": [["Pd", "4c", 0.0139, 0.25, 0.067], ["Pd", "4c", 0.0462, 0.25, 0.7938], ["Pd", "4c", 0.126, 0.25, 0.5519], ["Pd", "4c", 0.136, 0.25, 0.3468], ["In", "4c", 0.2652, 0.25, 0.189], ["Ge", "4c", 0.2501, 0.25, 0.946]], "relaxed_in": "r²SCAN", "starting_structure": "a calculated one from the Alexandria database"}, "ground_state": {"method": "r²SCAN", "program": "our DFT code", "energy_above_hull_meV_per_atom": 30, "magnetic_order": "none"}, "notes_on_the_results": {"notes": ["Within 1.5 eV of the Fermi level the density of states, per eV and atom and averaged over about 0.1 eV, is highest (1.54) at the lower end of that range. Within 1.5 eV of the Fermi level it is lowest (0.16) at +1.20 eV."]}, "run_times": {"this_property": ["Our DFT code, r²SCAN single point with density of states (24 atoms, 165 k-points, 760-point k-mesh for the density of states): 61 s on 16 vCPUs (AMD EPYC)."]}}